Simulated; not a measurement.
{"formula": "Ca2ZnSbN", "space_group": "P4/mmm", "property": "surface energy and work function", "of": {"face": "(1 0 0)", "terminations": ["CaZnN, with CaSb at 2.50 Å beneath it as cut", "CaSb, with CaZnN at 2.50 Å beneath it as cut"]}, "method": {"name": "r²SCAN on a slab", "program": "dft", "known_error": "In our r²SCAN tests, work functions were 0.2 eV too low on average and up to 0.7 (37 faces of 16 crystals), and five elements' mean surface energies within 21% of measurement; compounds' are untested."}, "notes": ["The surface stress is rough: in our test on one face of a metal, it went from 0.8 to 1.9 N/m with the mesh and the thickness.", "The cut breaks 10.0 Ca–Sb (3.20 Å), 10.0 Ca–Zn (3.20 Å) and 5.0 Ca–N (2.50 Å) bonds per nm², for the two new faces together.", "The slab's two sides differ, so its energy and stress are their means, and any pair of numbers is in the order of the terminations.", "The slab is bare and stoichiometric. A learned potential (PET-OMat) chose its cut and starting positions, from which r²SCAN relaxed it, with its middle held. A reconstruction may have been missed, and no other thickness was tried.", "The values leave out spin–orbit coupling."], "structure": {"cell": {"a": 4.991, "c": 4.022}, "sites": [["Ca", "2e", 0, 0.5, 0.5], ["Zn", "1a", 0, 0, 0], ["Sb", "1c", 0.5, 0.5, 0], ["N", "1b", 0, 0, 0.5]], "relaxed_in": "r²SCAN", "starting_structure": "a calculated one from the Alexandria database", "slab": {"atoms": 15, "thickness_A": 15.0, "surface_cell": {"a": 4.02, "b": 4.99, "gamma": 90.0}}}, "values": {"mean_surface_energy_J_per_m2": 0.81, "work_function_eV": [2.6, 3.87], "mean_tensile_surface_stress_averaged_over_directions_N_per_m": 1.3, "outer_atoms_move_out_from_slab_middle_A": [{"Ca": -0.03, "Zn": -0.02, "N": -0.01}, {"Ca": 0.01, "Sb": 0.0}]}, "ground_state": {"method": "r²SCAN", "program": "dft", "energy_above_hull_meV_per_atom": 49, "magnetic_order": "none"}, "notes_on_the_results": {"notes": ["Another cut of this face gives 0.79 J/m²."]}, "run_times": {"this_property": ["The learned potential PET-OMat, first guess at the structure, which DFT may not use (5 atoms): 7 s on 4 vCPUs (AMD EPYC).", "The learned potential PET-OMat, screening and relaxations of candidate slabs, 3 runs (at most 112 atoms): from 39 s (1 face) to 3.6 min (12 faces) on 16 vCPUs (Intel Xeon), summing to 5.5 min.", "r²SCAN relaxation in a fixed cell, 4 runs (cell with vacuum): from 21 s (15 atoms, 72 k-points, 5 steps) to 1.8 min (50 atoms, 24 k-points, 6 steps) on 16 vCPUs (AMD EPYC), summing to 3.5 min.", "r²SCAN single point, 7 runs: from 10 s (10 atoms, 1,122 k-points) to 65 s (40 atoms, 66 k-points, cell with vacuum) on 16 vCPUs (AMD EPYC), summing to 3.9 min.", "r²SCAN single point (5 atoms, 2,002 k-points): 16 s on 4 vCPUs (AMD EPYC).", "r²SCAN single point with band energies, 2 runs (cell with vacuum): 87 s (40 atoms, 66 k-points, bands at 18 k-points) and 95 s (50 atoms, 54 k-points, bands at 14 k-points) on 16 vCPUs (AMD EPYC).", "Together these used 4.3 vCPU-hours.", "These runs were for 4 cuts of its faces together."]}}